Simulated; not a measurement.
{"formula": "C8H8NO9Pr", "space_group": "P-1", "property": "electric field gradients and quadrupole couplings", "method": {"name": "r²SCAN+rVV10", "program": "our DFT code", "known_error": "In our tests on 74 crystals, 83 quadrupole couplings of various elements lay typically 10% from the measured ones, and within 25% four times in five, though small ones can be far off."}, "notes": ["The gradients are for atoms at rest. Vzz is the tensor's principal value of largest size. A coupling is the size of eQVzz/h, for the isotope's tabulated quadrupole moment Q (Stone, IAEA, INDC(NDS)-0833, 2021). A site's number counts its element's sites in the structure's order.", "Our tests had no ²H, and no ¹⁴N in a molecule. Where water or a CH₃, NH₃ or NH₄ group turns, a measured coupling is an average, and can be far smaller.", "Any hyperfine field from the 4f moments of Pr is left out.", "The remaining notes are on the crystal's structure and ground state.", "Pr is calculated as trivalent, with its 4f electrons held in the core, so their moment and levels are left out. Its PAW file is pslibrary's, regenerated with an added f projector that was set by agreement with VASP.", "Pr's filled 4f level can really lie above the anions' bands, and narrow the gap greatly.", "The gap in r²SCAN+rVV10 is usually too narrow, unless a real 4f level lies inside it."], "caution": "Some of these results are doubtful; see the notes after them.", "structure": {"cell": {"a": 7.444, "b": 8.434, "c": 9.337, "alpha": 110.63, "beta": 103.9, "gamma": 100.37}, "sites": [["N", "2i", 0.1812, 0.4734, 0.3732], ["H", "2i", 0.0757, 0.3269, 0.9313], ["H", "2i", 0.059, 0.1601, 0.7806], ["H", "2i", 0.0118, 0.1335, 0.5266], ["H", "2i", 0.0983, 1.0941, -0.0007], ["H", "2i", 0.2319, 0.567, 0.334], ["H", "2i", 0.308, 0.1886, 0.0996], ["H", "2i", 0.315, 0.3819, 0.6954], ["H", "2i", 0.4109, 0.6078, 0.5856], ["Pr", "2i", 0.3471, 0.8475, 0.1085], ["C", "2i", 0.0119, 0.341, 0.2731], ["C", "2i", 0.0495, 0.785, 0.6652], ["C", "2i", 0.0616, 0.2308, 0.4833], ["C", "2i", 0.236, 0.9263, 0.7526], ["C", "2i", 0.2301, 0.37, 0.579], ["C", "2i", 0.2858, 0.4915, 0.5205], ["C", "2i", 0.4287, 0.4532, 0.0305], ["C", "2i", 0.4846, 0.905, 0.4952], ["O", "2i", 0.0098, 0.7907, 0.1462], ["O", "2i", 0.0707, 0.6588, 0.8606], ["O", "2i", 0.1988, 0.0932, 0.0871], ["O", "2i", 0.265, 0.0591, 0.7188], ["O", "2i", 0.2963, 0.5189, 0.0586], ["O", "2i", 0.3673, 0.9086, 0.8565], ["O", "2i", 0.3896, 0.7812, 0.358], ["O", "2i", 0.4584, 0.3175, 0.0461], ["O", "2i", 0.4444, 0.1111, 0.3768]], "relaxed_in": "r²SCAN+rVV10", "starting_structure": "a measured one from the Crystallography Open Database"}, "values": {"sites": {"N": {"Vzz_1e21_V_per_m2": -3.47, "asymmetry": 0.71, "Vzz_axis": "at 88° to the line to its nearest atom, an H", "isotope": "14N", "quadrupole_coupling_size_MHz": 1.71, "highest_NQR_line_MHz": 1.59}, "H1": {"Vzz_1e21_V_per_m2": 3.55, "asymmetry": 0.14, "isotope": "2H", "quadrupole_coupling_size_MHz": 0.245, "highest_NQR_line_MHz": 0.192}, "H2": {"Vzz_1e21_V_per_m2": 3.81, "asymmetry": 0.11, "isotope": "2H", "quadrupole_coupling_size_MHz": 0.263, "highest_NQR_line_MHz": 0.205}, "H3": {"Vzz_1e21_V_per_m2": 2.87, "asymmetry": 0.03, "isotope": "2H", "quadrupole_coupling_size_MHz": 0.199, "highest_NQR_line_MHz": 0.15}, "H4": {"Vzz_1e21_V_per_m2": 3.85, "asymmetry": 0.12, "isotope": "2H", "quadrupole_coupling_size_MHz": 0.266, "highest_NQR_line_MHz": 0.208}, "H5": {"Vzz_1e21_V_per_m2": 2.8, "asymmetry": 0.14, "isotope": "2H", "quadrupole_coupling_size_MHz": 0.194, "highest_NQR_line_MHz": 0.152}, "H6": {"Vzz_1e21_V_per_m2": 3.19, "asymmetry": 0.14, "isotope": "2H", "quadrupole_coupling_size_MHz": 0.22, "highest_NQR_line_MHz": 0.173}, "H7": {"Vzz_1e21_V_per_m2": 3.06, "asymmetry": 0.08, "isotope": "2H", "quadrupole_coupling_size_MHz": 0.212, "highest_NQR_line_MHz": 0.163}, "H8": {"Vzz_1e21_V_per_m2": 2.64, "asymmetry": 0.06, "isotope": "2H", "quadrupole_coupling_size_MHz": 0.182, "highest_NQR_line_MHz": 0.14}, "Pr": {"Vzz_1e21_V_per_m2": null}, "C1": {"Vzz_1e21_V_per_m2": 2.65, "asymmetry": 0.97}, "C2": {"Vzz_1e21_V_per_m2": 1.15, "asymmetry": 0.92}, "C3": {"Vzz_1e21_V_per_m2": 4.35, "asymmetry": 0.03}, "C4": {"Vzz_1e21_V_per_m2": 3.67, "asymmetry": 0.33}, "C5": {"Vzz_1e21_V_per_m2": 1.92, "asymmetry": 0.05}, "C6": {"Vzz_1e21_V_per_m2": -3.67, "asymmetry": 0.8}, "C7": {"Vzz_1e21_V_per_m2": 3.71, "asymmetry": 0.28}, "C8": {"Vzz_1e21_V_per_m2": 3.82, "asymmetry": 0.27}, "O1": {"Vzz_1e21_V_per_m2": -14.3, "asymmetry": 0.77, "isotope": "17O", "quadrupole_coupling_size_MHz": 8.84, "highest_NQR_line_MHz": 2.43}, "O2": {"Vzz_1e21_V_per_m2": -12.6, "asymmetry": 0.87, "isotope": "17O", "quadrupole_coupling_size_MHz": 7.79, "highest_NQR_line_MHz": 2.1}, "O3": {"Vzz_1e21_V_per_m2": -13.9, "asymmetry": 0.74, "isotope": "17O", "quadrupole_coupling_size_MHz": 8.61, "highest_NQR_line_MHz": 2.38}, "O4": {"Vzz_1e21_V_per_m2": -12.0, "asymmetry": 0.57, "isotope": "17O", "quadrupole_coupling_size_MHz": 7.4, "highest_NQR_line_MHz": 2.1}, "O5": {"Vzz_1e21_V_per_m2": -12.8, "asymmetry": 0.41, "isotope": "17O", "quadrupole_coupling_size_MHz": 7.94, "highest_NQR_line_MHz": 2.31}, "O6": {"Vzz_1e21_V_per_m2": -11.3, "asymmetry": 0.78, "isotope": "17O", "quadrupole_coupling_size_MHz": 7.01, "highest_NQR_line_MHz": 1.92}, "O7": {"Vzz_1e21_V_per_m2": -11.9, "asymmetry": 0.58, "isotope": "17O", "quadrupole_coupling_size_MHz": 7.39, "highest_NQR_line_MHz": 2.1}, "O8": {"Vzz_1e21_V_per_m2": -11.7, "asymmetry": 0.56, "isotope": "17O", "quadrupole_coupling_size_MHz": 7.25, "highest_NQR_line_MHz": 2.06}, "O9": {"Vzz_1e21_V_per_m2": -12.3, "asymmetry": 0.45, "isotope": "17O", "quadrupole_coupling_size_MHz": 7.62, "highest_NQR_line_MHz": 2.2}}}, "ground_state": {"method": "r²SCAN+rVV10", "program": "our DFT code", "energy_above_hull_meV_per_atom": 119, "magnetic_order_without_4f_moments": "none"}, "notes_on_the_results": {"notes": ["In 10²¹ V/m², Vzz comes out as −7.46 (asymmetry 0.62) at Pr. That isn't given as a value, since the 4f electrons are frozen as a round shell, which leaves out their own gradient.", "By Löwdin's projections, N's p orbital along the axis of Vzz holds 1.46 electrons, and the two across it 1.26 each on average. These counts move charge from anions to cations, so they compare only between sites with like neighbours, and to about 0.03 electron. In our tests such counts followed large changes of a gradient, but not always those of about 10%.", "Where the asymmetry is near 1, Vzz's sign and axis say little.", "The remaining notes are on the crystal's structure and ground state.", "The crystal's relaxation moved far from the starting structure."]}, "run_times": {"this_property": ["Our DFT code, r²SCAN+rVV10 single point with electric field gradients (54 atoms, 96 k-points): 33 s on 16 vCPUs (AMD EPYC).", "Our DFT code, r²SCAN+rVV10 single point (54 atoms, 96 k-points): 52 s on 16 vCPUs (AMD EPYC).", "Together these used 23 vCPU-minutes."]}}